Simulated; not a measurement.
{"formula": "Cs2As3", "space_group": "Fmmm", "property": "lattice thermal conductivity", "of": {"temperature_K": 300}, "method": {"name": "harmonic phonons by finite displacements in r²SCAN+rVV10", "program": "Our DFT code for the forces and phonopy 4.13 for the interpolation, with our own scripts for the force constants and sums", "known_error": "In our tests of r²SCAN, 11 of 136 crystals with a measured structure had an imaginary mode, and in 7 crystals whose lowest mode was at 20i to 73i cm⁻¹, VASP's lay within 9 cm⁻¹ of it."}, "caution": "Some of these results are doubtful; see the notes after them.", "values": {"conductivity_W_per_m_K": null}, "structure": {"cell": {"a": 9.569, "b": 10.469, "c": 15.51}, "sites": [["Cs", "8f", 0.25, 0.25, 0.25], ["Cs", "8h", 0, 0.2275, 0], ["As", "8i", 0, 0, 0.3455], ["As", "16n", 0.2149, 0, 0.4233]], "relaxed_in": "r²SCAN+rVV10", "starting_structure": "a calculated one from the Materials Project"}, "ground_state": {"method": "r²SCAN+rVV10", "program": "our DFT code", "energy_above_hull_meV_per_atom": 0, "magnetic_order": "none"}, "notes_on_the_results": {"notes": ["No conductivity was calculated, since the Boltzmann equation needs every phonon to be real.", "There are imaginary modes at 5 of the 5 wavevectors that were calculated. The lowest calculated mode is 29i cm⁻¹ at Γ. It has 95% of its kinetic energy on As, and moves the atoms mostly along b. As moves furthest. So the crystal would distort at 0 K, unless zero-point motion prevents it. Heat can make such a structure stable, which harmonic phonons can't show.", "The remaining notes are on the crystal's structure and ground state.", "At its size, the gap in r²SCAN+rVV10 is typically 20 to 40% too narrow, by our tests, and can be under half the real one."]}, "run_times": {"this_property": ["Our DFT code, r²SCAN+rVV10 single point, 41 runs: from 10 s (10 atoms, 6×6×6 k-mesh) to 71 s (20 atoms, 108 k-points) on 16 vCPUs (AMD EPYC), summing to 32 min.", "Our DFT code, r²SCAN DFPT permittivity and Born charges with their ground state (10 atoms, 96 k-points, further k-points of its own for the field's response): 83 s on 16 vCPUs (AMD EPYC).", "phonopy, phonon spectrum and thermal properties from given force constants (10 atoms): 3 s on 4 vCPUs (AMD EPYC).", "phonopy, phonon density of states from given force constants (10 atoms): 2 s on 4 vCPUs (AMD EPYC).", "Together these used 9.0 vCPU-hours."]}}